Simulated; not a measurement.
{"formula": "Ba3InAs3", "space_group": "Pnma", "property": "dielectric response", "method": {"name": "r²SCAN perturbation theory for the field, and r²SCAN+rVV10 finite displacements for the vibrations, at 0 K", "program": "dft", "known_error": "In our tests against measurements, in r²SCAN, electronic permittivities of main-group and closed-shell compounds were typically 4% too high (65 crystals), and static ones under 20 were 4% off (85, mostly measured at room temperature)."}, "notes": ["In our tests on crystals that have gaps under 1.5 eV and no Pb or Bi, the electronic permittivity was up to 40% off.", "The indices and the reflectance, at normal incidence, hold well below the gap and above the vibrations, and the polarisability is by Clausius and Mossotti's relation. A single permittivity is a mean over directions, and the single index and the reflectance follow from the mean electronic permittivity. The principal indices are listed lowest first, and the birefringence is their spread.", "Tensors have x along a and y in the plane of a and b, and a Born tensor is that of the atom at its site's listed position, with a row for each direction of the field. An element's sites are numbered in the structure's order.", "The listed frequencies are harmonic, at Γ and transverse, with each degenerate set given once. Stability away from Γ wasn't calculated."], "caution": "Some of these results are doubtful; see the notes after them.", "structure": {"cell": {"a": 13.985, "b": 4.617, "c": 14.43}, "sites": [["Ba", "4c", 0.0805, 0.25, 0.108], ["Ba", "4c", 0.2773, 0.25, 0.3001], ["Ba", "4c", 0.3641, 0.25, 0.0012], ["In", "4c", 0.0548, 0.25, 0.7031], ["As", "4c", 0.042, 0.25, 0.3507], ["As", "4c", 0.087, 0.25, 0.8853], ["As", "4c", 0.2336, 0.25, 0.628]], "relaxed_in": "r²SCAN+rVV10", "starting_structure": "a measured one from the Crystallography Open Database"}, "values": {"static_permittivity": 17.8, "electronic_permittivity": 9.28, "ionic_permittivity": 8.49, "refractive_index": 3.05, "principal_refractive_indices": [2.92, 3.015, 3.196], "birefringence": 0.276, "reflectance_below_the_gap": 0.256, "electronic_polarisability_Å3_per_formula_unit": 40.8, "static_permittivity_tensor": [[16.6, 0, 0], [0, 19.0, 0], [0, 0, 17.7]], "electronic_permittivity_tensor": [[8.52, 0, 0], [0, 10.2, 0], [0, 0, 9.09]], "born_charges_e": [{"site": "Ba1", "mean": 2.77, "tensor": [[3.15, 0, -0.19], [0, 2.35, 0], [-0.61, 0, 2.82]]}, {"site": "Ba2", "mean": 2.3, "tensor": [[2.32, 0, -0.25], [0, 2.54, 0], [0.06, 0, 2.05]]}, {"site": "Ba3", "mean": 2.47, "tensor": [[2.02, 0, -0.29], [0, 2.6, 0], [-0.05, 0, 2.78]]}, {"site": "In", "mean": 2.14, "tensor": [[1.57, 0, -0.05], [0, 2.95, 0], [-0.24, 0, 1.89]]}, {"site": "As1", "mean": -3.23, "tensor": [[-2.86, 0, -0.04], [0, -4.08, 0], [0.02, 0, -2.75]]}, {"site": "As2", "mean": -3.22, "tensor": [[-2.9, 0, -0.06], [0, -2.85, 0], [0.3, 0, -3.9]]}, {"site": "As3", "mean": -3.23, "tensor": [[-3.3, 0, 0.06], [0, -3.51, 0], [0.19, 0, -2.88]]}], "infrared_active_frequencies_cm-1": [29, 39, 43, 57, 61, 63, 75, 76, 80, 86, 86, 88, 94, 99, 102, 108, 112, 119, 122, 125, 131, 132, 135, 145, 145, 147, 161, 167, 174, 178, 194, 199], "permittivity_that_each_adds": [0.1, 0.24, 0.04, 0.15, 0.01, 0.27, 0.17, 0.01, 0.08, 0.2, 0.07, 0.13, 0.36, 0.31, 1.12, 0.05, 0.17, 0.0, 0.12, 0.39, 0.57, 1.62, 0.41, 0.69, 0.39, 0.03, 0.04, 0.1, 0.31, 0.14, 0.21, 0.0], "other_optical_frequencies_cm-1": [32, 33, 39, 39, 40, 50, 51, 57, 61, 65, 66, 67, 70, 73, 74, 74, 77, 78, 84, 85, 86, 87, 87, 88, 94, 101, 102, 111, 122, 123, 125, 126, 126, 131, 132, 133, 135, 136, 142, 145, 146, 146, 152, 159, 167, 168, 182, 200, 204], "highest_polar_longitudinal_frequency_cm-1": 207}, "ground_state": {"method": "r²SCAN+rVV10", "program": "dft", "energy_above_hull_meV_per_atom": 0, "magnetic_order": "none"}, "notes_on_the_results": {"notes": ["The least direct gap is only 0.75 eV in r²SCAN+rVV10, whose gaps are usually too narrow, so the electronic permittivity and the figures that grow with it may be too large. In our tests r²SCAN's ε∞ was 7% above measurement in GaAs, but 29% in Cu₂O, whose band edge has d states.", "Of the 8.49 that the ions add to the mean permittivity, 1.62 comes from the vibration at 132 cm⁻¹ (kinetic energy 74% As and 25% Ba), 1.12 from that at 102 cm⁻¹ (70% Ba and 25% As) and 0.69 from that at 145 cm⁻¹ (64% As and 32% In). The lowest vibration that adds 0.1 or more is at 39 cm⁻¹ (54% Ba, 29% As and 17% In), and adds 0.24. The polar vibrations' mean frequency, weighted by what each adds and taken over inverse squares, is 99 cm⁻¹. That leaves out those under 39 cm⁻¹, which together add only 0.10.", "The lowest optical vibration's kinetic energy is 70% Ba and 26% As, and the highest one's 68% As and 27% In.", "The structure's symmetry forbids piezoelectricity.", "The remaining notes are on the crystal's structure and ground state.", "An estimate puts this formula's other structure higher. It rests on a stored DFT result in the DFT code's r²SCAN, shifted by a fit to the scale of the DFT code's r²SCAN+rVV10. Only the shift depends on a structure that a learned potential relaxed.", "At its size, the gap in r²SCAN+rVV10 is typically 20 to 40% too narrow, by our tests, and can be under half the real one."]}, "run_times": {"this_property": ["r²SCAN+rVV10 finite-difference Γ-point phonons with their ground state (28 atoms, 40 k-points): 4.4 min on 16 vCPUs (AMD EPYC 9R45).", "r²SCAN DFPT permittivity and Born charges with their ground state (28 atoms, 40 k-points, further k-points of its own for the field's response): 11 s on one H100 GPU.", "Together these used 70 vCPU-minutes and 11 s of an H100."]}}